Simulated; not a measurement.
{"formula": "Ba2MgV2Si4O14", "space_group": "P1", "property": "Bader charges", "method": {"name": "r²SCAN+U (U = 1 eV on V), with Bader's analysis of the density", "program": "our DFT code", "known_error": "In our tests on over 100 crystals, our DFT code's and VASP's mean charges of an element differed by 0.01 e in the median, and by about 0.3 e at most, in perchlorates, where our DFT code's match a calculation with all the electrons."}, "notes": ["Sites are numbered by element in the order of the structure's list, and are given only where an element's atoms differ by 0.05 e or more.", "A Bader charge is not an oxidation state: in a salt it's usually smaller, and in an alloy it also counts how the atoms share the space.", "Our own script averages the atoms' charges, and gives any maximum of the density on a bond between two like atoms of a non-metal or metalloid to those atoms.", "The remaining notes are on the crystal's structure and ground state.", "In our tests on oxides, the gap in r²SCAN with a U missed measured ones by 0.5 eV on average, and was about as often too wide as too narrow.", "r²SCAN+U can choose the wrong magnetic order, or give one to a crystal that really has none."], "caution": "The crystal's structure or ground state is in some doubt; see the notes after the results.", "values": {"mean_charges_e": {"Ba": 1.66, "Mg": 1.76, "V": 1.88, "Si": 3.32, "O": -1.58}, "charges_of_unlike_sites_e": {"V1": 1.85, "V2": 1.91, "O1": -1.6, "O2": -1.57, "O3": -1.18, "O4": -1.33, "O5": -1.66, "O6": -1.55, "O7": -1.59, "O8": -1.57, "O9": -1.7, "O10": -1.69, "O11": -1.65, "O12": -1.72, "O13": -1.69, "O14": -1.62}, "mean_basin_volumes_Å3": {"Ba": 23.6, "Mg": 5.2, "V": 9.3, "Si": 2.8, "O": 16.1}}, "structure": {"cell": {"a": 5.526, "b": 7.327, "c": 8.016, "alpha": 89.24, "beta": 72.29, "gamma": 85.65}, "sites": [["Ba", "1a", 0, 0, 0], ["Ba", "1a", 0.4011, 0.4888, 0.1692], ["Mg", "1a", 0.0386, 0.3877, 0.725], ["V", "1a", 0.2663, 0.7102, 0.6472], ["V", "1a", 0.3293, 0.9954, 0.3421], ["Si", "1a", 0.5916, 0.2108, 0.7772], ["Si", "1a", 0.6669, 0.7712, 0.7586], ["Si", "1a", 0.8156, 0.7163, 0.3417], ["Si", "1a", 0.8219, 0.2767, 0.3688], ["O", "1a", 0.0861, 0.8015, 0.2742], ["O", "1a", 0.108, 0.1866, 0.2718], ["O", "1a", 0.2163, 0.9448, 0.573], ["O", "1a", 0.2591, 0.5089, 0.5241], ["O", "1a", 0.2938, 0.2633, 0.8259], ["O", "1a", 0.3874, 0.7025, 0.8564], ["O", "1a", 0.6125, 0.1809, 0.3063], ["O", "1a", 0.6171, 0.8041, 0.244], ["O", "1a", 0.6488, 0.9889, 0.8009], ["O", "1a", 0.6786, 0.741, 0.5531], ["O", "1a", 0.737, 0.2958, 0.9008], ["O", "1a", 0.7708, 0.2753, 0.582], ["O", "1a", 0.8416, 0.493, 0.3013], ["O", "1a", 0.9028, 0.6683, 0.8062]], "relaxed_in": "r²SCAN+U (U = 1 eV on V)", "starting_structure": "a calculated one from the Alexandria database"}, "ground_state": {"method": "r²SCAN+U", "program": "our DFT code", "energy_above_hull_meV_per_atom": 93, "magnetic_order": "ferromagnetic", "kind_of_order_is_decided_in_this_method": false}, "notes_on_the_results": {"notes": ["The remaining notes are on the crystal's structure and ground state.", "The magnetic order is undecided, since the lowest states are too close to rank with confidence."]}, "run_times": {"this_property": ["Our DFT code, r²SCAN+U single point with Bader charges (23 atoms, 192 k-points, spin-polarised): 2.5 min on 16 vCPUs (AMD EPYC)."]}}